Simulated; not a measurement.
{"formula": "Ce2Pd2Pb", "space_group": "P4/mbm", "property": "a calculation that gave no result", "of": {"calculation": "a vacancy", "settings": {"element": "Pd"}}, "method": {"name": "a vacancy, for the crystal as relaxed in r²SCAN", "program": "dft"}, "notes": ["The remaining notes are on the crystal's structure and ground state.", "r²SCAN leaves the 4f electron of trivalent Ce at the Fermi level, which can make an insulator a metal. A partly filled 4f shell has several states in r²SCAN, and a calculation can end in one that is up to 0.1 eV per atom above the lowest.", "r²SCAN can give a metal moments that are too large, or that the real one lacks, and can choose the wrong order."], "structure": {"cell": {"a": 7.956, "c": 3.85}, "sites": [["Ce", "4g", 0.1788, 0.6788, 0], ["Pd", "4h", 0.3759, 0.8759, 0.5], ["Pb", "2b", 0, 0, 0.5]], "relaxed_in": "r²SCAN", "starting_structure": "a measured one from the Crystallography Open Database"}, "ground_state": {"method": "r²SCAN", "program": "dft", "energy_above_hull_meV_per_atom": 0, "magnetic_order": "antiferromagnetic"}, "notes_on_the_results": {"notes": ["It was stopped before it finished."]}, "run_times": {"this_calculation": ["The learned potential PET-OMat, relaxations of a supercell with a vacancy (79 atoms, 7 defect positions): 86 s on 16 vCPUs (AMD EPYC).", "r²SCAN relaxation in a fixed cell (79 atoms, 8 k-points, spin-polarised, 5 steps): 50 min on 16 vCPUs (Intel Xeon).", "r²SCAN single point, with its SCF unconverged, 3 runs (40 atoms, spin-polarised): from 1.9 h (144 k-points) to 3.6 h (16 k-points) on 16 vCPUs (Intel Xeon), summing to 7.7 h.", "r²SCAN relaxation in a fixed cell, with its SCF unconverged, 9 runs (79 atoms, 8 k-points, spin-polarised): 71 min to 4.2 h each on 16 vCPUs (Intel Xeon), summing to 20 h.", "r²SCAN relaxation in a fixed cell, out of memory, 5 runs (79 atoms, 8 k-points, spin-polarised): 2 to 3 s each on 32 vCPUs (AMD EPYC), summing to 14 s.", "r²SCAN single point, out of memory (40 atoms, 144 k-points, spin-polarised): 3 s on 32 vCPUs (Intel Xeon).", "r²SCAN single point (40 atoms, 16 k-points, spin-polarised): 20 min on 32 vCPUs (AMD EPYC).", "Together these used 464 vCPU-hours."]}}